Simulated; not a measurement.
{"property": "capture of carriers at a defect's level", "host": "Hf₀.₅Zr₀.₅O₂ in hafnia's polar orthorhombic form, with Hf and Zr in alternate (001) planes", "formula": "HfZrO4", "space_group": "Pc", "defect": "Si on a site of Hf next to a vacancy of Zr", "symbol": "Si_Hf–v_Zr", "level": "(-1/-2)", "method": "Every value is calculated by DFT, and not measured, in our plane-wave PAW DFT code. Each is under its method's name: the screened hybrid HSE06; DD-r²SCAN, which is r²SCAN with a share of 1/ε∞ = 0.205 of unscreened exact exchange; the middle-range hybrid HISS; or plain r²SCAN, whose gap is too narrow. The cell has 144 sites, on r²SCAN's lattice, with one mean-value k-point and smooth cutoffs centred on 510 eV (HSE06 and HISS) and 540 eV (DD-r²SCAN and r²SCAN). Each charge's start came from a search of many sites, shapes and spins in r²SCAN and HSE06, on an earlier build. HSE06 relaxed those starts. To find two states that a downhill path joins, one charge's structure is then given the other charge and relaxed. Each method relaxed both states at those spins, and followed each along the line through the minima, with closed shells kept unpolarised. Lower electronic states were searched for at both minima's structures, and not at the other points. The points take a looser SCF tolerance than the default, which moved a test's energy by under 0.2 meV. Where the carrier leaves its orbital on the defect, the difference of the two curves is extended as a straight line. Levels have Kumagai and Oba's correction (Phys. Rev. B 89, 195205), and count from that method's own band edges. The ions beyond the cell are added, as a second vibration that a point charge displaces, to the relaxation energies, Huang–Rhys factors, light, barriers and cross-sections. Cross-sections follow Alkauskas, Yan and Van de Walle (Phys. Rev. B 90, 075202), on each method's anharmonic curves. All take HSE06's electron–phonon coupling with the bands within 26 meV of the edge, uncorrected for the cell's charge, and a point charge's Sommerfeld factor at HSE06's harmonic mean mass. That analysis is by our own code. There is no spin–orbit coupling, dispersion term, vibrational entropy or narrowing of the gap by vibrations.", "lab_check": {"result": "This kind missed most of the marks that were set before it was compared with measurements. Only its levels passed. The figures are HSE06's, mostly for Si, Ge and GaN, and no gate oxide or silicon nitride was checked.", "levels": "Passed in HSE06 and DD-r²SCAN, and missed in the other two. 55 of 57 were found, and missed by 0.13 eV on average (10% of the gap), and by up to 0.67. DD-r²SCAN's missed by 0.13, HISS's by 0.18 and r²SCAN's by 0.28. Differences within a host missed by 0.14 eV, which is 90% of their mean size, though those over 0.2 eV had the right sign in 93% of pairs. The only three in oxides (Ga₂O₃ and ZnO) were all about 0.4 eV too shallow (34 to 71% of their depth). HSE06's gaps of GaN and AlN are 8% too narrow, and the other hybrids' 5 to 16% too wide. Oxides' gaps may be further off.", "relaxation_energies": "Missed. 20 were too large by 0.17 eV on average (53% of the measured mean), as an offset and not a factor, and the other hybrids' were larger still. In GaN about 0.07 eV of that comes from how the measured ones are defined. Changes within a host were good to 28%, and those over 0.1 eV had the right sign in 96% of pairs. Ten phonon energies were 37% too low, largely as they leave out the ions beyond the cell.", "light": "Missed. All 16 energies were too low, by 0.45 eV on average (17%; DD-r²SCAN's missed by 12% and HISS's by 11%) and by up to 1.3 in ZnO, though changes over 0.2 eV within a host all had the right sign. Ten widths in GaN were within 11% on average, but their order was unreliable.", "cross_sections": "Missed badly. 30 of 44 got a value. The 16 that release under three times their relaxation energy were off by a median factor of 10, and by up to 10⁵. The other 14 were off by a median factor of about 6,000, and by up to 10¹⁰ or more, nearly all too low, as were all 7 at attractive centres.", "barriers": "Missed. The cross-sections' own had a value for only 11, which missed by 0.02 eV on average, or as much as their size. Of the 16 classical barriers on the curves, 8 were under 0.1 eV, and the rest were 0.12 to 2.3 eV. So a high barrier or a small cross-section here doesn't show that the real capture is slow."}, "known_error": "A random sample, of 69 levels of 25 defects, was repeated in HSE06 in a cell about twice as large, at one k-point. In gaps over 2 eV the levels moved by 0.3% of the gap on average, the relaxation energies by 1.5% of their mean and the barriers by 5% of theirs. In narrower gaps those were 1.3%, 7% and 27%, the last mostly in a few cases. Cross-sections typically moved under twofold, but at worst by over 10⁵ (in Ge). By the later, fuller set of those repeats, about one in nine distances between the minima, and one in seven Huang–Rhys factors, moved by 10% or more. Searching 26 crossings in all coordinates changed their barriers by about 20% of their mean, and lowered 5 by over 0.1 eV. In a small cell, VASP's HSE06 repeated 172 sums of the two relaxation energies to 0.3% of their mean in the wider gaps, and to 0.5% in the narrower. In one more it ended in another electronic state, and was 55% higher. A barrier that rests on an extended curve is rough. Searching 61 defects again, with three times the random moves, found a lower state at 7 of their 183 stable charges (4%).", "definitions": "Q is the mass-weighted distance along the straight line from the higher charge's minimum (x = 0) to the lower's (x = 1). A charge's relaxation energy is its energy at the other's structure above its own minimum. Its phonon energy is from the cell's curvature along Q about that minimum, and its Huang–Rhys factor counts the phonons in its relaxation. A barrier on the curves is the least classical energy at which the two states meet, with the carrier at its band's edge. Tunnelling or a crossing off the line can make a real activation energy far lower, and a repulsive centre's field adds to it. Marcus's is (released − λ)²/4λ, for the mean relaxation energy λ, where the two are within twofold. A capture is inverted if it releases more than the final charge's relaxation energy. Light's energies are vertical ones, between the level and that band's edge. They're given where they lie in the gap and both charges keep the carrier on the defect, and don't show that it glows. A width is at half height, for a Gaussian. It takes one vibration along the line for all those in the cell, and so is narrower than they would give wherever soft and stiff ones both take part. A cross-section is for direct capture by many phonons alone, into one final structure, and is the coefficient over √(3kT/m), with the density-of-states mass. It leaves out capture through excited or hydrogen-like states, other vibrations, Auger capture and light, so a real one can be far larger. The carrier is taken to be in its band, though many oxides trap holes by themselves. A host's atom between the sites, with an empty site beside it, has sometimes just swung aside by about 1 Å, with its bonds whole. A small v is a vacancy.", "notes_with_values_in_HSE06_unless_they_name_another_method": ["In this host HSE06 traps a hole with no defect, about 0.35 eV from its band's edge. So a defect binds one only by as much as its level is deeper than that.", "Some of these results are doubtful; see the notes after them."], "band_gap_eV": {"HSE06": 5.62, "DD-r²SCAN": 6.33, "HISS": 6.49, "r²SCAN": 4.47}, "level_above_valence_band_eV": {"HSE06": 1.09, "DD-r²SCAN": 1.51, "HISS": 1.65, "r²SCAN": 0.41}, "distance_between_the_minima_u½Å": {"HSE06": 3.24, "DD-r²SCAN": 3.29, "HISS": 3.36, "r²SCAN": 2.84}, "longest_move_of_an_atom_Å": {"HSE06": 0.15, "DD-r²SCAN": 0.15, "HISS": 0.15, "r²SCAN": 0.13}, "part_of_each_relaxation_energy_from_ions_beyond_the_cell_eV": 0.29, "states": [{"charge": -1, "net_spin_μB": 1, "structure_in_HSE06": "One Si lies between the sites, with 4 O at 1.58 to 1.69 Å and 1 Hf at 2.91 Å. A 7-fold site of Zr is empty, 2.51 Å from the Si. A 7-fold site of Hf is empty, 1.46 Å from the Si. The two empty sites are 3.72 Å apart. Of the host's other atoms, these have drawn together: O–Zr from 3.45 to 2.74 Å.", "relaxation_is_a_rough_one_from_an_extended_curve_in": "HSE06 and r²SCAN", "relaxation_energy_eV": {"HSE06": 1.17, "DD-r²SCAN": 1.24, "HISS": 1.42, "r²SCAN": 0.79}, "phonon_energy_meV": {"HSE06": 27, "DD-r²SCAN": 28, "HISS": 29, "r²SCAN": 25}, "Huang_Rhys_factor": {"HSE06": 36.0, "DD-r²SCAN": 38.0, "HISS": 43.0, "r²SCAN": 24.0}}, {"charge": -2, "net_spin_μB": 2, "structure_in_HSE06": "One Si lies between the sites, with 4 O at 1.58 to 1.69 Å and 1 Hf at 2.91 Å. A 7-fold site of Zr is empty, 2.50 Å from the Si. A 7-fold site of Hf is empty, 1.48 Å from the Si. The two empty sites are 3.72 Å apart. Of the host's other atoms, these have drawn together: O–Zr from 3.45 to 2.75 Å.", "relaxation_energy_eV": {"HSE06": 1.37, "DD-r²SCAN": 1.41, "HISS": 1.52, "r²SCAN": 1.02}, "phonon_energy_meV": {"HSE06": 31, "DD-r²SCAN": 31, "HISS": 32, "r²SCAN": 31}, "Huang_Rhys_factor": {"HSE06": 38.0, "DD-r²SCAN": 39.0, "HISS": 42.0, "r²SCAN": 27.0}}], "electron_capture": {"reaction": "Si_Hf–v_Zr(-1) + e⁻ → Si_Hf–v_Zr(-2)", "centre": "repulsive", "energy_released_eV": {"HSE06": 4.53, "DD-r²SCAN": 4.82, "HISS": 4.84, "r²SCAN": 4.05}, "barrier_rests_on_an_extended_curve_in": "HSE06, DD-r²SCAN, HISS and r²SCAN", "barrier_on_the_curves_eV": {"r²SCAN": "1.5 to 2.3, by whether the extension is straight or follows the carrier's eigenvalue, whose 1.5 is usually the nearer"}, "Marcus's_barrier_eV": {"HSE06": 2.09, "DD-r²SCAN": 2.32, "HISS": 1.94, "r²SCAN": "over 2.5"}, "emitted_light_eV": {"HSE06": 3.16, "DD-r²SCAN": 3.42, "HISS": 3.33, "r²SCAN": 3.04}, "its_width_at_0_K_eV": {"HSE06": 0.54, "DD-r²SCAN": 0.55, "HISS": 0.57}, "absorbed_light_that_frees_the_carrier_eV": {"DD-r²SCAN": 6.06, "HISS": 6.26}, "doubts_on_the_cross_section": "In HSE06 the capture releases over three times its relaxation energy, where one vibration gives far too little, and other routes usually take over.", "direct_multiphonon_cross_section_at_300_K_cm²": {"HSE06": "under 1e-24", "DD-r²SCAN": "under 1e-24", "HISS": "under 1e-24"}, "in_HSE06": {"coupling_eV_per_u½Å": 0.0074, "coupling_taken_at": "Si_Hf–v_Zr(-1)", "Sommerfeld_factor_at_300_K": 0.015}}, "hole_capture": {"reaction": "Si_Hf–v_Zr(-2) + h⁺ → Si_Hf–v_Zr(-1)", "centre": "attractive", "energy_released_eV": {"HSE06": 1.09, "DD-r²SCAN": 1.51, "HISS": 1.65, "r²SCAN": 0.41}, "barrier_rests_on_an_extended_curve_in": "HSE06, DD-r²SCAN, HISS and r²SCAN", "barrier_on_the_curves_eV": {"HSE06": 0.0, "DD-r²SCAN": 0.02, "HISS": 0.01, "r²SCAN": 0.05}, "Marcus's_barrier_eV": {"HSE06": 0.01, "DD-r²SCAN": 0.01, "HISS": 0.01, "r²SCAN": 0.07}, "emitted_light_eV": {"DD-r²SCAN": 0.27, "HISS": 0.23}, "absorbed_light_that_frees_the_carrier_eV": {"HSE06": 2.46, "DD-r²SCAN": 2.92, "HISS": 3.17, "r²SCAN": 1.43}, "doubts_on_the_cross_section": "A value over 1.7e-14 cm² passes what s-wave scattering allows at 300 K, so it only shows that the capture is very fast.", "direct_multiphonon_cross_section_at_300_K_cm²": {"HSE06": 2.9e-14, "DD-r²SCAN": 2e-14, "HISS": 2.3e-14, "r²SCAN": 4.4e-15}, "its_range_among_the_hybrids_in_decades": 0.2, "in_HSE06": {"coupling_eV_per_u½Å": 0.007, "coupling_taken_at": "Si_Hf–v_Zr(-1)", "Sommerfeld_factor_at_300_K": 18.0, "coefficient_at_300_K_cm³_per_s": 2.1e-07, "cross_section_cm²": {"150 K": 6.6e-14, "450 K": 1.7e-14}, "its_activation_energy_near_300_K_eV": -0.03}}, "agreement_between_methods": {"the_level_lies": {"in the gap's lower half": "HSE06, DD-r²SCAN, HISS and r²SCAN"}, "the_lower_barrier_on_the_curves_is": {"the hole's": "HSE06, DD-r²SCAN and HISS"}, "the_electron's_capture_is": {"inverted": "HSE06, DD-r²SCAN, HISS and r²SCAN"}, "the_hole's_capture_is": {"not inverted": "HSE06 and r²SCAN", "inverted": "DD-r²SCAN and HISS"}, "range_of_λ_among_the_hybrids_as_percent_of_its_mean": 15}, "atoms_in_HSE06": {"orbital_that_takes_the_carrier": "By Löwdin's projections at x = 0.5 and one k-point, which can make like atoms differ, it has 65% on O5 (mostly p) and 12% on O14 (mostly p), and 5% on the half of the atoms that is furthest from the defect.", "bonds_and_near_distances_that_change_most_Å_from_-1_to_-2": ["O5–Hf2 2.276 → 2.092", "Hf1–O5 2.148 → 2.046", "Zr1–O5 2.221 → 2.125", "Hf2–O17 2.122 → 2.211", "Zr1–O15 2.302 → 2.384", "O14–Hf3 2.079 → 2.005", "O8–O5 3.846 → 3.916", "O7–O5 2.780 → 2.843", "O5–O11 2.646 → 2.699"], "shortest_distances_between_a_vacancy's_neighbours_Å": ["O–O 2.67 → 2.67 (2.73 in the perfect crystal)", "O–O 2.65 → 2.70 (2.56 in the perfect crystal)", "O–O 2.72 → 2.73 (2.54 in the perfect crystal)", "O–O 2.75 → 2.75 (2.56 in the perfect crystal)", "O–O 2.78 → 2.79 (2.53 in the perfect crystal)", "O–O 2.78 → 2.84 (2.66 in the perfect crystal)"], "columns": "atom | place at x = 0, in Å from the defect's middle | move to x = 1, in Å | moments at x = 0 and 1, in μB | Bader charges likewise", "nearest_atoms": ["Si1 | -0.40 -0.37 -0.21 | -0.01 0.01 0.02 | 0.00 0.00 | 3.29 3.29", "O1 | 0.92 -0.21 0.65 | -0.02 -0.01 0.03 | 0.01 0.01 | -1.54 -1.54", "O2 | -0.46 0.41 -1.64 | 0.00 0.01 0.02 | 0.01 0.01 | -1.57 -1.57", "O3 | -1.68 0.40 0.54 | -0.02 0.00 0.01 | 0.00 0.00 | -1.53 -1.53", "O4 | -0.99 -1.93 0.03 | -0.01 0.00 0.01 | 0.00 0.00 | -1.55 -1.55", "O5 | 1.47 2.65 2.69 | 0.05 -0.05 0.02 | -0.76 0.00 | -0.83 -1.32", "O6 | 1.61 -2.66 -2.54 | 0.00 0.01 0.00 | 0.01 0.01 | -1.34 -1.34", "O7 | -1.29 2.98 2.73 | -0.01 -0.01 -0.02 | 0.00 0.01 | -1.33 -1.33", "O8 | -1.23 3.08 -0.01 | -0.01 0.00 -0.01 | 0.00 0.00 | -1.34 -1.35", "O9 | 1.69 -2.68 0.21 | -0.01 0.01 0.01 | 0.00 0.00 | -1.33 -1.33", "O10 | 2.45 -0.11 -1.91 | 0.00 -0.01 0.00 | 0.68 0.69 | -0.90 -0.90", "O11 | 1.74 2.73 0.06 | 0.00 0.00 -0.04 | -0.01 0.00 | -1.31 -1.32", "O12 | -1.38 -2.31 -2.55 | 0.01 0.01 0.01 | 0.00 0.00 | -1.32 -1.32", "O13 | -0.51 0.64 3.87 | 0.01 -0.01 0.00 | 0.64 0.65 | -0.93 -0.92", "Hf1 | 0.23 3.91 3.92 | 0.10 -0.09 -0.07 | 0.00 0.00 | 2.78 2.77", "Zr1 | 2.69 3.94 1.36 | -0.06 -0.06 0.07 | 0.00 0.00 | 2.73 2.73", "Hf2 | 3.01 1.51 3.92 | -0.07 0.06 -0.06 | 0.00 0.00 | 2.77 2.77", "O14 | 2.05 4.84 3.21 | -0.01 0.14 -0.04 | -0.12 0.00 | -1.32 -1.38", "O15 | 4.33 2.92 0.11 | 0.01 -0.03 -0.01 | 0.00 0.00 | -1.38 -1.38", "O16 | 3.57 -4.57 0.64 | -0.01 0.01 0.02 | 0.00 0.00 | -1.36 -1.36", "O17 | 3.52 0.52 5.73 | -0.02 0.01 0.00 | 0.00 0.00 | -1.37 -1.37", "Hf3 | 2.97 6.57 3.92 | -0.01 0.03 0.00 | -0.01 0.00 | 2.78 2.77"]}, "curves_in_HSE06": {"columns": "x | Q in u½Å | the cell's energy in eV above its own minimum, of Si_Hf–v_Zr(-1) | of Si_Hf–v_Zr(-2). Brackets mark a point that the curve leaves out, as one charge's electrons are changing their state there or before it, and a dash one that wasn't obtained.", "points": ["-1.70 | -5.52 | 2.594 | (3.939)", "-1.24 | -4.02 | 1.395 | (2.779)", "-0.81 | -2.62 | 0.597 | (2.017)", "-0.39 | -1.27 | 0.141 | (1.593)", "0.00 | 0.00 | 0.000 | 1.081", "0.25 | 0.81 | 0.057 | 0.628", "0.50 | 1.62 | 0.227 | 0.287", "0.75 | 2.43 | 0.498 | 0.074", "1.00 | 3.24 | (0.811) | 0.000", "1.35 | 4.37 | (0.959) | 0.152", "1.69 | 5.46 | – | 0.615", "2.02 | 6.55 | – | 1.417", "2.36 | 7.64 | – | 2.620"]}, "host_crystal": {"primitive_cell_Å": ["0.0000 5.0511 0.0000", "-0.0077 0.0000 5.0781", "5.2654 0.0000 -0.0080"], "supercell_matrix": [[-2, 1, -1], [1, -2, -1], [-1, -2, 1]], "nearest_image_Å": 12.5, "means_over_directions_in_r²SCAN": {"optical_permittivity": 4.88, "static_permittivity": 23.6, "mean_longitudinal_optical_phonon_meV": 83}, "masses_of_one_band_and_valley_in_HSE06": {"electron": {"density_of_states": 1.8, "harmonic_mean": 1.8}, "hole": {"density_of_states": 2.5, "harmonic_mean": 1.7}}}, "notes_on_the_results": {"notes_with_values_in_HSE06_unless_they_name_another_method": ["This Si_Hf–v_Zr(-1) lies 0.90 eV above the lowest that was found at that charge, and so is metastable. The level between the two charges' lowest states is at 1.99 eV from the valence band's edge.", "In Si_Hf–v_Zr(-1), Si has left its site.", "Si_Hf–v_Zr(-1) is never the lowest charge (a negative U), by at least 0.12 eV: 0 and -4 are equal at 1.68 eV from the valence band's edge.", "The search for starts, in HSE06 or r²SCAN, met a state a little under its own lowest Si_Hf–v_Zr(-1), at this charge or another, in which the host had rearranged further or another defect had formed. That state wasn't taken as a start.", "Si_Hf–v_Zr(-1) has opposed moments, and may be a broken-symmetry stand-in for its true spin state.", "In Si_Hf–v_Zr(-2), Si has left its site.", "Si_Hf–v_Zr(-2) is never the lowest charge (a negative U), by at least 0.42 eV: 0 and -4 are equal at 1.68 eV from the valence band's edge.", "In the search for starts Si_Hf–v_Zr(-2) had another spin within 0.1 eV, so its spin is undecided.", "In r²SCAN the search's lowest Si_Hf–v_Zr(-2) had a net spin of 0 μB, but that method's values here are at HSE06's spin.", "In HSE06, DD-r²SCAN, HISS and r²SCAN Si_Hf–v_Zr(-2) changes its electronic state on the way to the conduction band, probably as its remaining hole hops to the carrier's atom. Its curve is extended from before that change."]}, "run_times": ["HSE06 relaxation and search for lower electronic states in our DFT code, 4 runs (143 atoms): 30 to 69 s each on one H100.", "HSE06 in our DFT code: both charges' relaxations, the points of both curves, and the searches for lower electronic states (143 atoms): 320 s on one H100.", "HSE06 relaxation of the perfect supercell, and band edges in the primitive cell, in our DFT code (144 atoms): 24 s on one H200.", "HSE06 electron–phonon couplings with the band edges in our DFT code (143 atoms): 189 s on one H100.", "DD-r²SCAN in our DFT code: both charges' relaxations, the points of both curves, and the searches for lower electronic states (143 atoms): 382 s on one H100.", "DD-r²SCAN relaxation of the perfect supercell, and band edges in the primitive cell, in our DFT code (144 atoms): 24 s on one H200.", "HISS in our DFT code: both charges' relaxations, the points of both curves, and the searches for lower electronic states (143 atoms): 422 s on one H100.", "HISS relaxation of the perfect supercell, and band edges in the primitive cell, in our DFT code (144 atoms): 34 s on one H200.", "r²SCAN in our DFT code: both charges' relaxations, the points of both curves, and the searches for lower electronic states (143 atoms): 1,229 s on 32 vCPUs (Intel Xeon 6975P-C).", "r²SCAN relaxation of the perfect supercell, and band edges in the primitive cell, in our DFT code (144 atoms): 17 s on 32 vCPUs (AMD EPYC)."]}